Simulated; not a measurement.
{"formula": "YSbO4", "space_group": "P-1", "property": "electric field gradients and quadrupole couplings", "method": {"name": "r²SCAN", "program": "dft", "known_error": "In our tests on 74 crystals, 83 quadrupole couplings of various elements lay typically 10% from the measured ones, and within 25% four times in five, though small ones can be far off."}, "notes": ["The gradients are for atoms at rest. Vzz is the tensor's principal value of largest size. A coupling is the size of eQVzz/h, for the isotope's tabulated quadrupole moment Q (Stone, IAEA, INDC(NDS)-0833, 2021). A site's number counts its element's sites in the structure's order.", "Spin–orbit coupling is left out, which can move the gradients at and beside Sb. In our tests it moved some heavy elements' by next to nothing, and Bi's in Bi₂Se₃ by over half.", "The remaining notes are on the crystal's structure and ground state.", "The gap in r²SCAN is typically 20 to 30% too narrow, by our tests."], "caution": "Some of these results are doubtful; see the notes after them.", "structure": {"cell": {"a": 5.35, "b": 7.482, "c": 7.589, "alpha": 81.04, "beta": 88.25, "gamma": 89.72}, "sites": [["Y", "2i", 0.2149, 0.3926, 0.3435], ["Y", "2i", 0.2655, 0.8885, 0.3651], ["Sb", "2i", 0.2379, 0.3047, 0.8364], ["Sb", "2i", 0.2749, 0.8072, 0.8364], ["O", "2i", 0.0078, 0.8807, 0.6703], ["O", "2i", 0.0382, 0.3261, 0.6152], ["O", "2i", 0.0876, 0.8082, 0.0641], ["O", "2i", 0.1304, 0.5605, 0.8316], ["O", "2i", 0.3862, 0.0596, 0.8284], ["O", "2i", 0.4028, 0.3044, 0.0668], ["O", "2i", 0.4722, 0.6225, 0.3153], ["O", "2i", 0.4901, 0.8241, 0.613]], "relaxed_in": "r²SCAN", "starting_structure": "a calculated one from the Materials Project"}, "values": {"sites": {"Y1": {"Vzz_1e21_V_per_m2": 6.24, "asymmetry": 0.93}, "Y2": {"Vzz_1e21_V_per_m2": 8.03, "asymmetry": 0.91}, "Sb1": {"Vzz_1e21_V_per_m2": 6.71, "asymmetry": 0.67, "Vzz_axis": "at 86° to its shortest bond (to O)", "isotope": "121Sb", "quadrupole_coupling_size_MHz": 88.0, "highest_NQR_line_MHz": 24.6}, "Sb2": {"Vzz_1e21_V_per_m2": 5.23, "asymmetry": 0.23, "Vzz_axis": "at 87° to its shortest bond (to O)", "isotope": "121Sb", "quadrupole_coupling_size_MHz": 68.7, "highest_NQR_line_MHz": 20.4}, "O1": {"Vzz_1e21_V_per_m2": 7.72, "asymmetry": 0.08, "isotope": "17O", "quadrupole_coupling_size_MHz": 4.78, "highest_NQR_line_MHz": 1.43}, "O2": {"Vzz_1e21_V_per_m2": 7.67, "asymmetry": 0.22, "isotope": "17O", "quadrupole_coupling_size_MHz": 4.75, "highest_NQR_line_MHz": 1.41}, "O3": {"Vzz_1e21_V_per_m2": 11.8, "asymmetry": 0.8, "isotope": "17O", "quadrupole_coupling_size_MHz": 7.32, "highest_NQR_line_MHz": 2.0}, "O4": {"Vzz_1e21_V_per_m2": 10.8, "asymmetry": 0.62, "isotope": "17O", "quadrupole_coupling_size_MHz": 6.66, "highest_NQR_line_MHz": 1.88}, "O5": {"Vzz_1e21_V_per_m2": 10.5, "asymmetry": 0.68, "isotope": "17O", "quadrupole_coupling_size_MHz": 6.48, "highest_NQR_line_MHz": 1.81}, "O6": {"Vzz_1e21_V_per_m2": 11.3, "asymmetry": 0.81, "isotope": "17O", "quadrupole_coupling_size_MHz": 6.99, "highest_NQR_line_MHz": 1.91}, "O7": {"Vzz_1e21_V_per_m2": 8.37, "asymmetry": 0.11, "isotope": "17O", "quadrupole_coupling_size_MHz": 5.18, "highest_NQR_line_MHz": 1.55}, "O8": {"Vzz_1e21_V_per_m2": 7.43, "asymmetry": 0.17, "isotope": "17O", "quadrupole_coupling_size_MHz": 4.6, "highest_NQR_line_MHz": 1.37}}}, "ground_state": {"method": "r²SCAN", "program": "dft", "energy_above_hull_meV_per_atom": 0, "magnetic_order": "none"}, "notes_on_the_results": {"notes": ["By Löwdin's projections, Sb1's p orbital along the axis of Vzz holds 0.58 electrons, and the two across it 0.59 each on average; Sb2's p orbital along the axis of Vzz holds 0.58 electrons, and the two across it 0.59 each on average. These counts move charge from anions to cations, so they compare only between sites with like neighbours, and to about 0.03 electron. In our tests an imbalance of under 0.2 electron followed the gradient poorly.", "Where the asymmetry is near 1, Vzz's sign and axis say little."]}, "run_times": {"this_property": ["r²SCAN single point with electric field gradients (24 atoms, 128 k-points): 16 s on 16 vCPUs (AMD EPYC).", "r²SCAN single point (24 atoms, 128 k-points): 20 s on 16 vCPUs (AMD EPYC).", "Together these used 9.6 vCPU-minutes."]}}